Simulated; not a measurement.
{"formula": "Cs2AgBiBr6", "space_group": "Fm-3m", "property": "an insulator's optical gap, which is its quasiparticle gap less the exciton's binding", "method": {"name": "G₀W₀ with the Bethe–Salpeter equation, starting from the crystal as relaxed in r²SCAN+rVV10", "program": "dft", "as_run": ["Optical gap by G₀W₀ and the Bethe–Salpeter equation, in the DFT code, from r²SCAN's states on its structure from r²SCAN+rVV10. Spin–orbit coupling, phonons and the ions' screening are left out."], "by_quantity": ["optical gap: G₀W₀ and the Bethe–Salpeter equation, for the lowest exciton, which may be dark or indirect; estimated for the indirect exciton, with the direct one at 3.53 eV"], "in_general": "The lowest singlet exciton's binding energy is taken off G₀W₀'s gap from r²SCAN. Spin–orbit coupling, phonons and the ions' screening are left out. The result missed 45 measured optical gaps above 3 eV by 0.4 eV on average, against HSE06's 0.8. It averaged 0.3 eV too low above 5 eV. Those tests extrapolated the basis, where this calculation takes the DFT code's correction for it, and their errors needn't hold where compact d or f levels form a band edge. The DFT code calculates the quasiparticle levels and solves the equation. Our own scripts extrapolate both in k-points, apply the DFT code's correction for the incomplete basis, subtract the binding from the gap, and use the Wannier–Mott formula for an exciton that is too wide.", "caveats": ["No parameter was fitted to measurement, but r²SCAN is G₀W₀'s usual start here because it came nearest to measured gaps in tests, which may have included this crystal."]}, "notes": ["Optical gap by G₀W₀ and the Bethe–Salpeter equation, in the DFT code, from r²SCAN's states on its structure from r²SCAN+rVV10. Spin–orbit coupling, phonons and the ions' screening are left out."], "caution": "Some of these results are doubtful; see the notes after them.", "values": {"optical_gap_by_G₀W₀_and_the_Bethe–Salpeter_equation_in_eV": "2.45 (estimated for the indirect exciton, with the direct one at 3.53 eV)", "energy_of_the_lowest_direct_exciton_by_G₀W₀_and_the_Bethe–Salpeter_equation_in_eV": 3.53, "excess_of_the_least_direct_gap_over_the_band_gap_by_G₀W₀_before_the_exciton_in_eV": 1.08, "binding_energy_of_the_exciton_that_the_optical_gap_counts_in_eV": 0.38, "band_gap_by_G₀W₀_before_the_exciton_in_eV": 2.83, "is_found_to_have_a_dark_or_weak_lowest_exciton_with_no_bright_line_within_0.4_eV_(counted_as_no_if_its_brightness_isn't_calculated)": false}, "structure": {"cell": {"a": 11.236}, "sites": [["Cs", "8c", 0.25, 0.25, 0.25], ["Ag", "4a", 0, 0, 0], ["Bi", "4b", 0.5, 0.5, 0.5], ["Br", "24e", 0.2472, 0, 0]], "relaxed_in": "r²SCAN+rVV10", "starting_structure": "a calculated one from the Materials Project"}, "notes_on_the_results": {"notes": ["Band gap by G₀W₀: 2.83 eV, indirect, from X to L. The least direct gap is 3.91 eV, at a point near k = (0.79, 0.47, 0.24). Here k is in the reciprocal axes of the conventional cell.", "On r²SCAN's bands, all moved by one shift, the equation binds the lowest singlet exciton by 0.40 eV below the least direct gap, with an electronic permittivity of 4.21 in the random-phase approximation, after numerical corrections to the 0.37 and 0.36 eV that meshes of 125 and 343 k-points give. On G₀W₀'s own levels, by a run on a coarse mesh, that becomes 0.38 eV.", "The lowest singlet (2 states alike) is dark, with an oscillator strength under 0.0001 per nm³. It sets the optical gap all the same, since it can still absorb a little, by itself or with a phonon. The first bright line lies about 60 meV above it.", "Optical gap: 2.45 eV, with a numerical error of about 0.25 eV. That error's share from the basis isn't measured for this crystal, but is taken as 40% of G₀W₀'s correction for it, and at least 0.25 eV. The optical gap is an estimate of the indirect exciton's energy. Only the direct exciton is calculated, which lies at 3.53 eV, and the indirect one is taken to be bound as strongly. A compact exciton gains less from an indirect gap, so the real edge may lie somewhat higher. Light makes an indirect exciton only with a phonon, so absorption begins weakly.", "The compact d levels of Ag converge very slowly with the basis in GW, so where they form a band edge, the gap rests on the DFT code's correction for that basis, and may be off by a few tenths of an eV. Spin–orbit coupling narrows r²SCAN's gap by 0.28 eV, which isn't included."], "on_the_method": {"caveats": ["The optical gap is an estimate of the indirect exciton's energy.", "The compact d levels of Ag converge very slowly with the basis in GW, so where they form a band edge, the gap rests on the DFT code's correction for that basis, and may be off by a few tenths of an eV."], "uncertainty_of_the_calculation": {"optical gap": "0.25 eV"}}}, "run_times": {"this_calculation": ["G₀W₀@r²SCAN quasiparticle energies with their ground state, 2 runs (10 atoms, 852 bands, 100 eV screening cutoff): 4.0 min (2×2×2 k-mesh) and 4.8 min (16 k-points) on 4 vCPUs (Intel Xeon).", "G₀W₀@r²SCAN quasiparticle energies without the basis correction, with their ground state (10 atoms, 16 k-points, 852 bands, 100 eV screening cutoff): 30 s on 4 vCPUs (Intel Xeon).", "G₀W₀@r²SCAN quasiparticle energies with the basis correction, with their ground state (10 atoms, 16 k-points, 459 bands, 101 eV screening cutoff): 27 s on 4 vCPUs (Intel Xeon).", "r²SCAN+rVV10 single point with band energies (10 atoms, 3×3×3 k-mesh, bands at 1 k-point): 25 s on 4 vCPUs (Intel Xeon).", "r²SCAN single point, 2 runs (10 atoms): 5 s (3×3×3 k-mesh) and 10 s (5×5×5 k-mesh) on 4 vCPUs (Intel Xeon).", "r²SCAN single point with band energies, 9 runs (10 atoms): from 11 s (3×3×3 k-mesh, bands at 11 k-points) to 46 s (5×5×5 k-mesh, bands at 53 k-points) on 4 vCPUs (Intel Xeon), summing to 2.5 min.", "r²SCAN DFPT permittivity and Born charges with their ground state (10 atoms, 4×4×4 k-mesh, 4×4×4 k-mesh for the field's response in a reduced basis, 8×8×8 k-mesh for the sum of the electric susceptibility): 2.6 min on 16 vCPUs (Intel Xeon).", "BSE@r²SCAN singlet and triplet excitons with their ground state and RPA screening, 5 runs (10 atoms): from 7 s (16 k-points, 14 valence and 3 conduction bands, 285 empty bands in the screening, 50 eV screening cutoff) to 3.2 min (7×7×7 k-mesh, 14 valence and 3 conduction bands, 285 empty bands in the screening, 50 eV screening cutoff) on 16 vCPUs, summing to 5.9 min.", "BSE@G₀W₀@r²SCAN singlet exciton with its quasiparticle energies and ground state (10 atoms, 16 k-points, 14 valence and 3 conduction bands, 805 empty bands in the screening, 100 eV screening cutoff): 64 s on 16 vCPUs (Intel Xeon).", "r²SCAN+SOC single point with band energies (10 atoms, 3×3×3 k-mesh, with a search for the band edges over many further k-points): 1.9 min on 16 vCPUs (Intel Xeon).", "Together these used 3.9 vCPU-hours."]}}